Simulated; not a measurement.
{"step": "SiCl2I* → SiCl2* + I*", "face": "NiSi(010)", "about": "Part of a network of reactions for the thermal atomic layer deposition of NiSi on itself. The slab was cut from the crystal at rev-vdW-DF2's lattice (a = 5.156, b = 3.364, c = 5.600 Å), and is 6.7 Å thick, with its lowest 40% of atoms held and Ni and Si outermost. In rev-vdW-DF2 its surface energy is 16% above that of the lowest face that was tried, (111), at chemical potentials midway between those of the film's equilibria with its two neighbouring solids. In rev-vdW-DF2's tests of this slab with Cl, CO and an adatom, a finer k-mesh than the energies' moved an energy of adsorption by up to 0.01 eV (0.9%), a wider cell (where the site was the same) by 0.05 eV (3.9%), and more held layers by 0.03 eV (2.3%), where the percentages are of those energies' mean size. Large adsorbates in the wide cell also shift the top atoms sideways, by up to 0.5 Å, which those tests don't cover. ", "method": "Plane-wave PAW DFT in our DFT code. rev-vdW-DF2 made the structures and vibrations, from starts that learned potentials proposed, and r²SCAN+rVV10, optB88-vdW and RPBE are single points on those structures. optB88-vdW is close kin to rev-vdW-DF2, so their agreement shows little, and RPBE has no dispersion, so it binds large fragments too weakly. A star marks what is adsorbed. Each fragment is alone in its cell on a clean face, where a film that grows is crowded and rough. Energies are electronic, with no zero-point energy unless they say so. The slab is Ni40Si40, with its lowest 32 atoms held, in a cell of 1.16 nm² by 22.5 Å, with a dipole correction. Its k-mesh is 2×2 shifted for structures and 3×3 shifted for energies, which are extrapolated from a Gaussian smearing of 0.2 eV. Each energy had a search for lower electronic states. rev-vdW-DF2's also tested for a magnet, and the other methods have spin only where it found one. Wavenumbers are with the slab held still, so by the reduced mass the stretch of a bond to one of its atoms is too low, by up to about half where that atom is much the lighter. Reactants and products are each at their lowest found, and apart, from runs that aren't among those timed here. Atoms count as bonded within 1.22 times the sum of their covalent radii plus 0.1 Å, and hollows of different stacking aren't told apart.", "search": "The learned potential PET-MAD began 18 scans and 40 guesses with the bonds half made, and refined the lowest, which it also tried at 24 other places. Another learned potential climbed from 32 copies of the lowest tops. DFT tried 4 of the lowest paths, and a lower one may exist. Moves between sites and conformers are taken to be faster than the step. One calculator jumped between all these structures, which is the likely cause of any warning on its trajectory's energy.", "known_errors": ["Against 15 barriers of small molecules on Ru, Rh, Ir and NiAl, derived from measurements (three are those of functionals that match molecular beams, one of them RPBE), the mean absolute error was 0.41 eV (46% of the mean size) in rev-vdW-DF2, 0.50 (55%) in r²SCAN+rVV10, 0.35 (39%) in optB88-vdW and 0.16 (18%) in RPBE. On average rev-vdW-DF2 put the 7 from the gas 0.56 eV (77%) too low, the 5 splittings on the surface 0.29 eV (31%) too low and the 3 recombinations 0.28 eV (22%) too high. In rev-vdW-DF2, 29 differences between them of over 0.2 eV (0.87 on average) were 58% off, and 86% had the right sign. So rev-vdW-DF2 missed our pass mark (0.2 eV and 25%, with differences under 50% off and 85% right in sign). RPBE met it. Trends between faces are barely tested. No measured case had a halogen, a precursor or a large ligand, or was on Mo or a silicide.", "A random 162 steps were searched again on PET-MAD alone, about three times as hard and from another seed. In rev-vdW-DF2 its top was over 0.1 eV lower (about 14% of a typical barrier) in 24, and that much higher in 11. Only 10 of the lower ones were converged saddles that lead to the products, and those were at most 0.5 eV lower.", "As a test of the program alone, VASP made r²SCAN+rVV10 single points on the same structures for 1099 steps of smaller fragments without spin. Its barriers differed from our DFT code's by a mean 0.004 eV (0.6% of their mean size), and by at most 0.03."], "outcome": "The top is a saddle that was converged on DFT's forces, with a negative curvature along its mode. DFT relaxations from its two sides gave the structures before and after it. Those could stop at 0.05 eV/Å, so either may be a shelf and no true minimum.", "top_above_the_reactants_eV": {"rev-vdW-DF2": 0.08, "r²SCAN+rVV10": 0.15, "optB88-vdW": 0.11, "RPBE": 0.15, "range": "0.07 eV, 57% of their mean size (0.07 eV without RPBE)"}, "reaction_energy_eV": {"rev-vdW-DF2": -0.8, "r²SCAN+rVV10": -0.96, "optB88-vdW": -0.72, "RPBE": -0.7, "range": "0.26 eV, 33% of their mean size (0.24 eV without RPBE)", "signs": "agree"}, "rates": {"about": "By transition-state theory, at kT/h over the highest in free energy of the top and the two sides, with no tunnelling, diffusion or count of equivalent paths. Where two fragments meet, a constant is per site, and is to be multiplied by both coverages. The adsorbate's atoms vibrate harmonically on a rigid slab, with imaginary modes and those under 50 cm⁻¹ raised to that, which understates the entropy of what is loosely bound.", "°C": [200, 300, 400], "forward": {"rev-vdW-DF2_zero_point_change_to_the_top_eV": -0.02, "rev-vdW-DF2_prefactor_over_the_top_at_300_°C_per_s": "4.7e+12", "log10_rate_constant_per_s": {"rev-vdW-DF2": [12.0, 12.2, 12.3], "r²SCAN+rVV10": [11.3, 11.5, 11.7], "optB88-vdW": [11.6, 11.8, 12.0], "RPBE": [11.2, 11.5, 11.7], "range": [0.8, 0.7, 0.6], "range_without_RPBE": [0.7, 0.7, 0.6]}}, "backward": {"rev-vdW-DF2_zero_point_change_to_the_top_eV": -0.01, "rev-vdW-DF2_prefactor_over_the_top_at_300_°C_per_s": "4.9e+12", "log10_rate_constant_per_s": {"rev-vdW-DF2": [3.5, 5.1, 6.2], "r²SCAN+rVV10": [1.0, 3.0, 4.5], "optB88-vdW": [3.9, 5.5, 6.6], "RPBE": [3.8, 5.4, 6.5], "range": [2.9, 2.5, 2.1], "range_without_RPBE": [2.9, 2.5, 2.1]}}}, "in_rev-vdW-DF2": {"apart": {"SiCl2I*": "Si to 1 Si; I to 1 Ni", "SiCl2*": "Cl to 1 Ni; Si to 2 Si", "I*": "I to 1 Ni and 2 Si"}, "along_the_path": {"before": {"eV_against_the_top_on_the_structures_mesh": -0.01, "parting_Si2–I4_Å": 2.88, "bonded": "Si to 1 Ni; I to 1 Si"}, "top": {"eV_against_the_top_on_the_structures_mesh": 0.0, "parting_Si2–I4_Å": 3.18, "bonded": "Si to 1 Ni; I to 1 Si"}, "after": {"eV_against_the_top_on_the_structures_mesh": -0.36, "parting_Si2–I4_Å": 4.48, "bonded": "Si to 2 Ni; I to 1 Ni and 2 Si"}}, "at_the_top": {"bonds_to_the_slab_Å": {"Si2–Ni(s)": [2.17], "I4–Si(s)": [2.59]}, "own_bonds_Å": {"Cl1–Si2": 2.1, "Si2–Cl3": 2.07}, "bader_charge_e": -0.29, "bader_charges_e": {"Cl1": -0.73, "Si2": 1.55, "Cl3": -0.72, "I4": -0.39}, "work_function_eV": {"clean": 5.01, "with_it": 5.08}, "d_band_centre_of_the_bonded_atoms_when_clean_eV": -1.77, "largest_move_of_a_slab_atom_Å": 0.17, "wavenumbers_cm-1": "40i 27 28 37 73 105 113 122 134 230 479 520", "structure_Å": "Cl1 0.00 0.00 2.88; Si2 -1.45 -1.29 2.08; Cl3 -2.74 -1.58 3.68; I4 0.50 -3.78 2.41; Ni(s) -1.99 -1.73 0.03; Si(s) -0.49 -3.43 0.04"}}, "run_times": ["a search for a fragment's poses with the learned potential PET-MAD (84 atoms): 661 s on 16 vCPUs (Intel Xeon).", "a search for a step's saddles with the learned potential PET-MAD (84 atoms): 818 s on 16 vCPUs (AMD EPYC).", "rev-vdW-DF2 search for a saddle and its ends in our DFT code, with the learned potential PET-MAD choosing the steps, 2 runs (84 atoms): 488 to 700 s each on 16 vCPUs (AMD EPYC, Intel Xeon).", "rev-vdW-DF2 relaxation of a slab in our DFT code (80 atoms): 40 s on 16 vCPUs (Intel Xeon).", "rev-vdW-DF2 single point on a slab in our DFT code, with a search for lower electronic states, 3 runs (80 to 84 atoms): 25 to 288 s each on 16 vCPUs (AMD EPYC, Intel Xeon).", "r²SCAN+rVV10 single point on a slab in our DFT code, with a search for lower electronic states, 2 runs (80 to 84 atoms): 243 to 255 s each on 16 vCPUs (Intel Xeon).", "optB88-vdW single point on a slab in our DFT code, with a search for lower electronic states, 2 runs (80 to 84 atoms): 48 to 99 s each on 16 vCPUs (Intel Xeon).", "RPBE single point on a slab in our DFT code, with a search for lower electronic states, 2 runs (80 to 84 atoms): 28 to 45 s each on 16 vCPUs (AMD EPYC, Intel Xeon).", "searches for saddles and their ends with a learned potential, and not DFT (84 atoms): 25 s on one shared H100.", "rev-vdW-DF2 force constants of an adsorbate by finite differences in our DFT code (84 atoms): 422 s on 16 vCPUs (AMD EPYC)."]}